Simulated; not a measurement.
{"formula": "ErPdBi", "space_group": "F-43m", "property": "relaxed structure and ground state", "method": {"name": "BEEF-vdW", "program": "VASP 6.6.1", "in_general": "The crystal is relaxed with density functional theory in VASP, a plane-wave PAW code, using BEEF-vdW, a nonlocal van der Waals functional that was trained on molecules, solids and surfaces, with spin. DFT starts from a learned potential's guess (PET-MAD or PET-OMat) where that lies near the starting structure, and from the starting structure too where the guess goes far. A few collinear magnetic orders are tried wherever a moment survives, and the relaxation keeps the starting symmetry unless such an order lowers it. All this is at 0 K, for perfectly ordered crystals, without zero-point energy, spin–orbit coupling or a Hubbard U. VASP gives the energies, forces and stresses, and our own optimiser moves the atoms and the cell, with the stress corrected for the finite cutoff.", "caveats": ["Holding 4f in the core can leave false steps in formation energy against La and Lu, which keep it in the valence. We haven't measured them in BEEF-vdW. A frozen 4f shell overstates the lanthanides' contraction. In our r²SCAN tests against measured cells, insulators' volumes were typically 2% too large with Pr or Nd and 1 to 2% too small with Dy to Tm, against 0.5% too large with Y, La or Lu.", "Our PAW files hold the 4f electrons of Er in the core, as those of a trivalent ion, so its 4f moments and levels are left out unless a method treats that shell by name."]}, "notes": ["Er is calculated as trivalent, with its 4f electrons held in the core, so their moment and levels are left out.", "Holding 4f in the core can leave false steps in formation energy against La and Lu, which keep it in the valence. We haven't measured them in BEEF-vdW. A frozen 4f shell overstates the lanthanides' contraction. In our r²SCAN tests against measured cells, insulators' volumes were typically 2% too large with Pr or Nd and 1 to 2% too small with Dy to Tm, against 0.5% too large with Y, La or Lu."], "values": {"volume_Å3_per_atom": 25.48, "density_g_per_cm3": 10.48, "formation_energy_eV_per_atom": -0.854, "band_gap_eV": 0.0, "magnetic_order_without_4f_moments": "none"}, "structure": {"cell": {"a": 6.737}, "sites": [["Er", "4a", 0, 0, 0], ["Pd", "4c", 0.25, 0.25, 0.25], ["Bi", "4b", 0.5, 0.5, 0.5]], "relaxed_in": "BEEF-vdW", "starting_structure": "a calculated one from the Materials Project", "before_relaxation": {"space_group": "F-43m", "cell": {"a": 6.642}, "sites": [["Er", "4a", 0, 0, 0], ["Pd", "4c", 0.25, 0.25, 0.25], ["Bi", "4b", 0.5, 0.5, 0.5]]}}, "notes_on_the_results": {"notes": ["Relaxed ErPdBi: space group F-43m, 3 atoms in the primitive cell, 25.48 Å³ per atom, 10.48 g/cm³", "Neighbours: Er has 4 Pd at 2.92 Å and 6 Bi at 3.37 Å. Pd has 4 Er at 2.92 Å and 4 Bi at 2.92 Å. Bi has 4 Pd at 2.92 Å and 6 Er at 3.37 Å.", "Formation energy: −0.854 eV per atom, from hcp Er (space group P6_3/mmc), fcc Pd (space group Fm-3m, ferromagnetic in BEEF-vdW, unlike the real metal) and rhombohedral Bi (space group R-3m).", "Magnetism: no moments. No lower state came from starting with parallel spins. Er's 4f moment is left out, since its 4f electrons are held in the core.", "Band gap (BEEF-vdW): none, or under 0.05 eV, as the valence and conduction bands touch or nearly do. The density of states at the Fermi level, averaged over about 0.1 eV, is 0.03 per eV per atom."]}, "run_times": {"this_calculation": ["The learned potential PET-OMat, first guess at the structure, which DFT may not use (3 atoms): 15 s on 4 vCPUs (AMD EPYC).", "VASP, BEEF-vdW single point, 3 runs (3 atoms, light settings): from 24 s (4×4×4 k-mesh, spin-polarised) to 50 s (7×7×7 k-mesh, spin-polarised) on 16 vCPUs (AMD EPYC), summing to 1.9 min.", "The learned potential PET-OMat, finite-difference Hessian to precondition DFT's relaxation, 2 runs (3 atoms): 7 to 9 s each on 4 vCPUs (AMD EPYC).", "VASP, BEEF-vdW relaxation, 2 runs (3 atoms, 3 steps): 41 s (7×7×7 k-mesh) and 2.0 min (11×11×11 k-mesh) on 16 vCPUs.", "VASP, BEEF-vdW single point with band energies (3 atoms, 8×8×8 k-mesh, bands at 257 k-points): 1.8 min on 16 vCPUs (AMD EPYC).", "Together these used 1.7 vCPU-hours."]}}